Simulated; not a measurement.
{"formula": "V3MoRu", "space_group": "C2/m", "property": "optical response and colour of a metal", "method": {"name": "r²SCAN", "program": "dft", "known_error": "In our tests on 21 metals, its reflectance near 633 nm missed the measured one by 4 percentage points in the median, but by 19 to 28 in copper, TiN and AuAl₂, and in an earlier test by 38 in VN."}, "notes": ["The spectrum is that of independent particles, without local fields or spin–orbit coupling. The free electrons' damping isn't calculated, but taken as 0.1 eV. The transitions between bands are smeared by 0.1 eV, and their lifetimes, which would smooth peaks and dips, are left out.", "A reflectance is a flat surface's at normal incidence, and the colour is that of its mirror reflection in daylight. They and ε are means over polarisations. The film is free-standing and has that mean ε, and the sunlight is AM1.5G. The sphere is far smaller than the wavelength, and a value for a range is a mean over photon energy. The dip is the lowest clear local minimum from 390 to 750 nm, and its place is only rough.", "The lowest plasmon is taken as the first energy at which ε₁ rises through zero with an ε₂ under 2, or under 5 if that zero is sharp. The strongest peak of energy loss can lie far higher. Over 8 eV ε₁ often grazes zero, so the plasmon can be many eV wide, and another zero could have counted. Its energy hasn't been tested against measurement."], "values": {"unscreened_plasma_energy_of_free_electrons_eV": 5.22, "least_unscreened_plasma_energy_over_polarisations_eV": 5.05, "polarisation_of_plasmon_and_onset": "none, as they are those of the mean ε", "lowest_plasmon_eV": 10.79, "interband_onset_eV": null, "reflectance_percent": {"450 nm": 61, "550 nm": 60, "633 nm": 61, "650 nm": 61}, "permittivity_at_633_nm": {"ε1": 2.2, "ε2": 34}, "dip_in_reflectance": {"wavelength_nm": 540, "reflectance_percent": 60}, "interband_ε2": {"0.5 eV": 66, "0.75 eV": 53, "1 eV": 47, "1.25 eV": 44, "1.5 eV": 42, "2 eV": 34, "3 eV": 30, "5 eV": 13}, "colour_CIELAB": {"L*": 82, "a*": 1, "b*": 0, "C*": 1}, "sunlight_absorbed_by_an_opaque_piece_percent": 35, "daylight_through_a_10_nm_film_percent": 12, "width_of_hyperbolic_range_eV": 0.0, "absorption_of_a_small_sphere_in_water_um2_per_um3": {"400 to 700 nm": 8.0, "700 to 1350 nm": 3.3}, "mean_interband_ε2_from_800_to_2500_nm": 48}, "structure": {"cell": {"a": 12.459, "b": 4.252, "c": 5.204, "beta": 97.96}, "sites": [["V", "4i", 0.0021, 0, 0.2484], ["V", "4i", 0.1985, 0, 0.6503], ["V", "4i", 0.3997, 0, 0.0497], ["Mo", "4i", 0.3992, 0, 0.5509], ["Ru", "4i", 0.1997, 0, 0.1444]], "relaxed_in": "r²SCAN", "starting_structure": "a guess, made by putting other elements into another crystal's structure, and relaxing or resizing it with learned potentials"}, "ground_state": {"method": "r²SCAN", "program": "dft", "energy_above_hull_meV_per_atom": 0, "magnetic_order": "none"}, "notes_on_the_results": {"notes": ["The free electrons' plasma energy is 5.22 eV (5.3 at 19° from c, 5.3 along b and 5.0 at 27° from a). The mean ε₁ first rises through zero at 1.12 eV, but with an ε₂ of 47 that is too damped to count as a plasmon. The lowest zero that is sharp, or has little loss, is the plasmon at 10.79 eV.", "The mean ε₂ of the transitions between bands is already over 1 at 0.3 eV, the lowest energy that is looked at, so no onset is given. A clear window, in which it stays under 1 just above the plasmon, is looked for only where the plasmon lies under 5 eV.", "The absorption of a small sphere of it in water has no strong, clear peak between 0.5 and 5 eV, but rises to 30 μm² per μm³ by 5 eV. The sphere's plasmon needs ε₁ near −3.5 and a small ε₂.", "From 1.55 eV to 1.89 eV, ε₁ is negative for one polarisation and positive for another, and that is the widest of several such stretches. But to count as hyperbolic it has to be larger in size than ε₂ in both, and no such range is 0.05 eV wide. Within that stretch it comes nearest at 1.68 eV, where ε is −1.1 + 39i at 36° from c and 2.7 + 37i along b."]}, "run_times": {"this_property": ["r²SCAN single point with independent-particle optics (10 atoms, 420 k-points, 210-point k-mesh for the optics, 164 bands, k·p interpolation between the k-points): 3.8 min on 4 vCPUs (AMD EPYC)."]}}